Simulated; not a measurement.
{"formula": "YbSi2", "space_group": "P6/mmm", "property": "relaxed structure and formation energy", "method": {"name": "r²SCAN", "program": "dft", "known_error": "On alloys and other crystals with few anions or none in our tests, it missed measured formation enthalpies by 0.05 eV per atom and volumes by 1.5% on average."}, "notes": ["A learned potential took the relaxation's first steps, and DFT finished it. No distortion of lower symmetry was looked for, except any that an order of spins or orbitals brings, so the crystal may be unstable against one.", "The values with spin–orbit coupling rest on a further run, with no atom moved. All the others leave it out.", "The hull is built from a list of measured and predicted phases of these elements, in the same method. Most of those were relaxed by a learned potential and then loosely by DFT, which in a few left the potential's cell as it was.", "The states at the Fermi level are averaged over about 0.1 eV.", "The formation energy is relative to fcc Yb and diamond Si.", "A real form can lie above another if it is made at high pressure or temperature. DFT can also misrank two forms, as r²SCAN puts rutile above anatase, and hcp Co above bcc.", "r²SCAN binds trivalent Yb too weakly, by about 0.6 eV for each Yb atom beyond its usual error, and divalent YbCl₂ by 0.4, in our tests against measurement. It also puts Yb's filled 4f levels too high, which narrows the gap of a compound of divalent Yb or closes it."], "structure": {"cell": {"a": 4.009, "c": 3.936}, "sites": [["Yb", "1a", 0, 0, 0], ["Si", "2d", "1/3", "2/3", 0.5]], "relaxed_in": "r²SCAN", "before_relaxation": {"source": "a calculated one from the Materials Project", "space_group": "P6/mmm", "cell": {"a": 4.086, "c": 4.112}, "sites": [["Yb", "1a", 0, 0, 0], ["Si", "2d", "1/3", "2/3", 0.5]]}}, "values": {"formation_energy_eV_per_atom": -0.529, "energy_above_hull_meV_per_atom": 28, "cohesive_energy_eV_per_atom": 4.32, "band_gap_eV": 0.0, "states_at_fermi_level_per_eV_per_atom": 0.41, "unenhanced_sommerfeld_coefficient_mJ_per_K2_per_mol_of_atoms": 0.97, "density_g_per_cm3": 6.95, "volume_Å3_per_atom": 18.27, "magnetic_order": "none", "formation_energy_with_spin_orbit_eV_per_atom": -0.538, "band_gap_with_spin_orbit_eV": 0.0, "states_at_fermi_level_with_spin_orbit_per_eV_per_atom": 0.47, "dimensions_of_bonding": 3, "is_polar": false, "nearest_neighbours_Å": {"Si–Si": 2.31, "Yb–Si": 3.04}, "neighbours": {"Yb": "12 Si at 3.04 Å", "Si": "3 Si at 2.31 Å and 6 Yb at 3.04 Å"}, "shortest_distances_of_other_pairs_Å": {"Yb–Yb": 3.94}, "lowest_mixture_of_other_formulas": [{"formula": "Yb4Si7", "space_group": "C2/m", "share_of_atoms": 0.917, "formation_energy_eV_per_atom": -0.587, "structure_is_by_analogy": true}, {"formula": "Si", "share_of_atoms": 0.083}], "energy_above_that_mixture_meV_per_atom": 9}, "measured": ["Measured: density 7.54 g/cm³ (hexagonal)."], "notes_on_the_results": {"notes": ["The crystal lies 28 meV per atom above another structure of this formula, one from the Materials Project in space group I4_1/amd. That structure has a formation energy of −0.557 eV per atom and 18.7 Å³ per atom, and is listed with 6 atoms in its primitive cell. On its own mesh of k-points, that structure's gap is zero in r²SCAN. The Materials Project or the COD lists a sample in that space group.", "The relaxed crystal is itself among the listed phases, one from the Materials Project, and the Materials Project or the COD lists a sample in its space group.", "No lower state came from starting with parallel or opposed spins."]}, "run_times": {"relaxation_and_ground_state": ["r²SCAN single point, 11 runs: from 4 s (3 atoms, 10×10×10 k-mesh, light settings) to 49 s (6 atoms, 450 k-points, spin-polarised, light settings) on 4 vCPUs (AMD EPYC), summing to 2.8 min.", "r²SCAN relaxation, 2 runs (3 atoms): 13 s (810 k-points, 5 steps) and 19 s (9×9×9 k-mesh, 8 steps) on 4 vCPUs (AMD EPYC).", "r²SCAN relaxation (3 atoms, 17×17×17 k-mesh, 5 steps): 20 s on 16 vCPUs (AMD EPYC).", "r²SCAN single point with band energies (3 atoms, 10×10×10 k-mesh, bands at 288 k-points): 12 s on 4 vCPUs (AMD EPYC).", "r²SCAN single point with density of states (3 atoms, 2,940 k-points): 16 s on 4 vCPUs (AMD EPYC).", "r²SCAN+SOC single point with density of states (3 atoms, 2,940 k-points): 19 s on 16 vCPUs (AMD EPYC).", "Together these used 25 vCPU-minutes."]}}